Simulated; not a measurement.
{"property": "core-level binding energies and their shifts (XPS)", "surface": "bare GaAs(110)", "species": "pyridine (pyridine), adsorbed whole. Its N is bonded to 1 Ga of the surface.", "structure_from": "r²SCAN+rVV10 in our DFT code relaxed it, after a search with a learned potential. It's the lowest structure found in which the adsorbate stays whole, and its reactions, which may lead lower, weren't searched for. In that functional it lies at -1.39 eV from the clean slab and the free adsorbate.", "series": ["Core levels after adsorption of pyridine on the bare (110) faces of zinc-blende semiconductors, changing the compound"], "slab": "The slab was cut from the bulk crystal, with 5 atomic layers and a bare, relaxed back. The lowest 2 are held. Here its cell has 30 Ga, 30 As, 5 C, N and 5 H in all, on 1.35 nm², which makes 0.74 of the added species per nm².", "definition": "A binding energy is the energy that takes one electron out of that atom's core shell, with the other electrons relaxed and the nuclei held, as in the main line of an X-ray photoelectron spectrum (XPS). It counts from the clean face's vacuum level, with the substrate's own lines held where they are on the clean face, as spectra are aligned in practice. A measured spectrum counts from the sample's Fermi level, and so lies several eV lower, so it's the distances between the lines here, the substrate's included, that compare with one. A shift is this line less the other, so that a positive one is a higher binding energy. Its initial-state part is the change in the depth of the shell's Kohn–Sham level without a hole, and its final-state part is the rest, which is negative where the hole is better screened. Satellites, multiplets and vibrations are left out.", "method": "Plane-wave PAW DFT in VASP 6.6.1, in r²SCAN, HSE06 and PBEsol, all on that one structure, with a cutoff of 450 eV, real-space projectors, Gaussian smearing of 0.05 eV, a shifted 2×2 mesh, and the Coulomb kernel cut off across the vacuum. The PAW files are Ga_d, As_GW, C, N_GW and H. Each energy is the difference of two self-consistent total energies, with and without the hole (ΔSCF). The hole is spherical and has no spin, and the rest of the core is frozen. The runs have no spin. The electron leaves the slab. Our own classical correction turns the thin slab, with a hole in every cell, into a thick solid with one hole. It treats the hole as a charge in a layered dielectric (after Komsa and Pasquarello, Phys. Rev. Lett. 110, 095505, 2013), whose permittivity is the slab's own answer to a field in r²SCAN. With a hole the bands' fillings are held, with few or no empty bands, so VASP's warnings of too few bands and of their order are expected. The energy is minimised until a step gains under 3 meV, or for at most 16 steps (twice, if those still gain over 30), in PBEsol from the ground state's orbitals, and then in each other functional from the last one's. That aims at the state which grows out of the ground state, though where the hole pulls an empty level down, electrons can drift into it. HSE06 took one point of that mesh, plus r²SCAN's change from there to the whole mesh. Charges are Bader's, from critic2, and count the hole's own. They're only a rough guide to a shift, since a hole makes its atom's basin swell, and the border between two atoms of one element moves easily. So a species' gain of Bader electrons overstates what the hole draws from the slab, most of all where its atom is bonded to the surface. A bond here is a distance within about 0.4 Å of the sum of two covalent radii.", "scale": "The calculation gives only differences, so each functional is made to match one measured line of each element, which no shift depends on: N 1s at 405.52 eV in NH3 gas (as given by Jana and Herbert, 2023); C 1s at 290.84 eV in CH4 gas (as given by Wang and Chong, 2025); Ga 2p3/2 at 1116.4 eV from the Fermi level in gallium (as given by the X-Ray Data Booklet), with HSE06 made to match r²SCAN on GaMe3 gas instead; As 3d5/2 at 41.7 eV from the Fermi level in arsenic (as given by the X-Ray Data Booklet), with HSE06 made to match r²SCAN on AsH3 gas instead. ", "known_errors": "Our lab check was on bare and ended faces of Si, Ge, diamond and SiC, small organic molecules on Si and Ge, and bare III–V faces. r²SCAN missed 31 measured shifts between two lines of one element in one sample by 0.12 eV on average, or 25% of their mean size (HSE06 by 0.12 eV and PBEsol by 0.14 eV), and by 0.6 at most, and had the right sign in 24 of the 25 of 0.2 eV or more. It missed 6 distances between lines of unlike elements by 0.17 eV on average, or 0.06% (HSE06 by 0.16 eV and PBEsol by 0.24 eV), and by 0.3 at most. In a change of those from one species or surface to another it missed by 0.23 eV, or 25% of the changes' mean size. That met our own marks. It had no case like this one, with such a species on this sort of substrate, so these values' errors may be larger. The scale of Ga and As is set in a metallic crystal, and carries over to other materials less well. On such scales r²SCAN's binding energies of gases were off from measurements by -0.1 to +0.1 eV for Sn, -1.2 to -0.3 eV for Ti, -1.1 to -0.3 eV for Cr, +0.3 to +0.4 eV for Fe and +0.2 to +0.9 eV for Co (at most 0.3%), and no other element was tested. A distance between such a line and another element's has that error too, and shifts between like compounds should be surer. On the molecules by which we chose the PAW files, r²SCAN's shifts differed on average from those of all-electron PySCF, whose whole core relaxes, by 0.04 eV for N (1%; 8 molecules; 0.02 eV in the final-state part alone), 0.05 eV for C (1%; 10 molecules; 0.03 eV in the final-state part alone), 0.04 eV for Ga (2%; 4 molecules; 0.29 eV in the final-state part alone) and 0.07 eV for As (3%; 3 molecules; 0.03 eV in the final-state part alone). In tests on a few insulators and semiconductors, a line moved by 0.03 eV on average and 0.16 at most with the holes twice as far apart, at the same coverage (21 holes, in PBEsol); by 0.03 eV on average and 0.10 at most with a thicker slab (9 holes, in PBEsol); by 0.01 eV on average and 0.08 at most with a finer k-mesh (15 holes, in PBEsol); by 0.03 eV on average and 0.13 at most with a cutoff of 600 eV and exact projectors (9 holes, in r²SCAN). Between our thin slabs of one compound, the distance of the substrate's own lines from each other varies by up to about 0.4 eV (0.7 in SrTiO₃). No shift of a surface species from a free molecule was checked against measurements, and such a one also has the error of the face's vacuum level. The lines are for this coverage, and include the field of the species in the other cells. In three PBEsol tests outside metals, a quarter of the coverage moved a line by 0.14 to 0.37 eV, or 14 to 27% of the species' change to the vacuum level. A line also depends on its structure: bonds 0.02 Å shorter moved one molecule's Hf 4f by 0.22 eV.", "substrate": {"about": "Its own lines are of a hole on one atom near the clean slab's middle, which is only 4 Å under its outermost atoms, moved by their initial-state shifts to the mean of that element's atoms there.", "binding_energy_eV": {"Ga 2p3/2": {"r²SCAN": 1121.82, "HSE06": 1121.84, "PBEsol": 1121.66}, "As 3d5/2": {"r²SCAN": 45.7, "HSE06": 45.74, "PBEsol": 45.76}}, "electronic_permittivity_in_the_slab's_middle_in_r²SCAN": 11.9, "change_of_the_vacuum_level_from_the_clean_face's_in_r²SCAN_eV": -1.05}, "lines": [{"line": "N 1s", "atom": "N1", "which_is": "N in pyridine, bonded to 2 C, and to Ga of the surface", "atoms_like_it_with_itself": 1, "bond_lengths_ang": {"C": [1.34, 1.34], "surface Ga": [2.09]}, "height_over_the_clean_face's_outermost_heavy_atom_ang": 1.4, "doubt": "Its energy was slow to settle, probably as electrons drifted into a level that the hole pulls down. So every functional's value may include some or all of that transfer, and a measured line may be split, or lie higher. ", "binding_energy_eV": {"r²SCAN": 404.81, "HSE06": 404.92, "PBEsol": 404.79}, "shifts": [{"from": "free pyridine's N bonded to 2 C", "eV": {"r²SCAN": 0.23, "HSE06": 0.31, "PBEsol": 0.11}, "initial-state_part_in_r²SCAN_eV": 2.66, "final-state_part_in_r²SCAN_eV": -2.43}], "in_r²SCAN": {"bader_charge_without_and_with_the_hole_e": [-1.38, -1.25], "species'_gain_of_bader_electrons_with_the_hole": 0.46, "correction_for_the_hole's_images_already_included_eV": 2.38}}, {"line": "C 1s", "atom": "C2", "which_is": "C in pyridine, bonded to H, N and C", "atoms_like_it_with_itself": 2, "bond_lengths_ang": {"H": [1.08], "N": [1.34], "C": [1.38]}, "height_over_the_clean_face's_outermost_heavy_atom_ang": 1.9, "doubt": "Its energy was slow to settle, probably as electrons drifted into a level that the hole pulls down. So every functional's value may include some or all of that transfer, and a measured line may be split, or lie higher. ", "binding_energy_eV": {"r²SCAN": 290.96, "HSE06": 291.12, "PBEsol": 290.93}, "shifts": [{"from": "free pyridine's C bonded to H, N and C", "eV": {"r²SCAN": -0.38, "HSE06": -0.28, "PBEsol": -0.47}, "initial-state_part_in_r²SCAN_eV": 1.76, "final-state_part_in_r²SCAN_eV": -2.14}], "in_r²SCAN": {"bader_charge_without_and_with_the_hole_e": [0.52, -0.7], "species'_gain_of_bader_electrons_with_the_hole": 0.39, "correction_for_the_hole's_images_already_included_eV": 2.42}}, {"line": "C 1s", "atom": "C3", "which_is": "C in pyridine, bonded to H and 2 C", "atoms_like_it_with_itself": 3, "bond_lengths_ang": {"H": [1.08], "C": [1.38, 1.39]}, "height_over_the_clean_face's_outermost_heavy_atom_ang": 3.1, "doubt": "Its energy was slow to settle, probably as electrons drifted into a level that the hole pulls down. So every functional's value may include some or all of that transfer, and a measured line may be split, or lie higher. ", "binding_energy_eV": {"r²SCAN": 290.37, "HSE06": 290.47, "PBEsol": 290.36}, "shifts": [{"from": "free pyridine's C bonded to H and 2 C (the one at 290.70 eV in r²SCAN, 1.39 and 1.39 Å from its heavy neighbours)", "eV": {"r²SCAN": -0.33, "HSE06": -0.27, "PBEsol": -0.45}, "initial-state_part_in_r²SCAN_eV": 1.48, "final-state_part_in_r²SCAN_eV": -1.81}], "in_r²SCAN": {"bader_charge_without_and_with_the_hole_e": [0.03, -1.25], "species'_gain_of_bader_electrons_with_the_hole": 0.35, "range_of_the_like_atoms'_initial-state_shifts_from_this_one_eV": [0.0, 0.28], "correction_for_the_hole's_images_already_included_eV": 2.59}}, {"line": "Ga 2p3/2", "atom": "Ga4", "which_is": "surface Ga bonded to 3 As, and to N of the species", "atoms_like_it_with_itself": 1, "bond_lengths_ang": {"As": [2.45, 2.45, 2.45], "species N": [2.09]}, "height_over_the_clean_face's_outermost_heavy_atom_ang": -0.4, "binding_energy_eV": {"r²SCAN": 1121.9, "HSE06": 1121.93, "PBEsol": 1121.73}, "shifts": [{"from": "the substrate's own line", "eV": {"r²SCAN": 0.08, "HSE06": 0.09, "PBEsol": 0.08}, "initial-state_part_in_r²SCAN_eV": -0.23, "final-state_part_in_r²SCAN_eV": 0.31}], "in_r²SCAN": {"bader_charge_without_and_with_the_hole_e": [0.84, 0.81], "correction_for_the_hole's_images_already_included_eV": 2.18}}], "agreement_of_the_functionals": {"shifts_whose_sign_they_agree_on": 3, "shifts_whose_sign_they_disagree_on": 0, "other_shifts_within_0.1_eV_of_zero_in_one_or_more": 1, "their_mean_span": "0.15 eV, or 58% of the shifts' mean size"}, "clean_face's_top_atoms'_binding_energies_in_r²SCAN_eV": ["Ga bonded to 3 As, 0.7 Å deep: 1122.11"], "structure": {"about": "In Å, with z along the outward normal. The atoms with lines are numbered, and the rest of the species and the slab's nearest atoms follow.", "cell_ang": [[11.98, 0.0, 0.0], [0.0, 11.295, 0.0], [0.0, 0.0, 24.0]], "atoms": ["N1 0.00 0.00 0.00", "C2 -1.16 -0.38 0.55", "C3 1.18 -1.12 1.74", "Ga4 0.01 1.16 -1.73", "C -0.03 -1.49 2.33", "C 1.15 -0.38 0.58", "C -1.21 -1.12 1.72", "H -0.03 -2.07 3.25", "H 2.13 -1.40 2.17", "H 2.06 -0.06 0.08", "H -2.06 -0.06 0.04", "H -2.18 -1.40 2.12", "As 0.01 -0.48 -3.55", "As -1.99 2.53 -1.37", "As 2.02 2.53 -1.37", "Ga -3.98 1.35 -2.04", "Ga 4.01 1.35 -2.04", "As -1.99 -3.19 -1.38", "As 2.02 -3.19 -1.38"]}, "run_times": ["the ground state of a slab in VASP, in PBEsol and then r²SCAN, with its answer to a field (71 atoms): 667 s on 16 vCPUs (Intel Xeon).", "the ground state of a slab in VASP, in PBEsol and then r²SCAN and then HSE06 (71 atoms): 1,390 s on 16 vCPUs (AMD EPYC).", "a core hole of a slab in VASP, in PBEsol and then r²SCAN, 4 runs (71 atoms): 469 to 689 s each on 16 vCPUs (AMD EPYC, Intel Xeon).", "a core hole of a slab in VASP, in PBEsol and then r²SCAN and then HSE06, 4 runs (71 atoms): 767 to 1,722 s each on 16 vCPUs (AMD EPYC, Intel Xeon)."]}